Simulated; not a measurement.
{"formula": "ZrPtSn", "space_group": "F-43m", "property": "Raman spectrum", "method": {"name": "harmonic modes at Γ, from force constants, Born charges and Raman tensors by perturbation theory in r²SCAN, with Placzek's formula for a powder's areas at 532 nm and 300 K, off resonance", "program": "The DFT code, with our own scripts for the modes, their symmetries and their areas", "known_error": "In our tests on 40 insulators, half of 110 measured Raman lines were met within 1.4%, and nine in ten within 7%; the line of largest area was the one that is measured strongest in 8 of 10 crystals (whose spectra we took from memory), and no efficiency was set against a measured one."}, "notes": ["Strongest means of largest area. Widths aren't calculated, and a narrow line may stand taller.", "Stability away from Γ wasn't calculated.", "The values leave out spin–orbit coupling.", "The remaining notes are on the crystal's structure and ground state.", "In an intermetallic compound, boride, carbide or silicide of a transition metal, the gap in r²SCAN can be too wide as well as too narrow.", "With spin–orbit coupling a gap in r²SCAN is usually too narrow, so it needn't be nearer the real one than the gap without."], "caution": "Some of these results are doubtful; see the notes after them.", "structure": {"cell": {"a": 6.378}, "sites": [["Zr", "4a", 0, 0, 0], ["Pt", "4c", 0.25, 0.25, 0.25], ["Sn", "4b", 0.5, 0.5, 0.5]], "relaxed_in": "r²SCAN", "starting_structure": "a calculated one from the Materials Project"}, "values": {"lines_allowed_by_symmetry": 2, "strongest_line_cm-1": 191, "strongest_line_percent_of_area": 97, "strongest_line_efficiency_1e-9_per_cm_per_sr": 6600, "total_efficiency_1e-9_per_cm_per_sr": 6800, "lines": [{"frequency_cm-1": 165, "symmetry": "T2", "area_percent_of_strongest": 3, "kinetic_energy_and_motion": "Sn 60%, Pt 39%"}, {"frequency_cm-1": 191, "symmetry": "T2", "area_percent_of_strongest": 100, "kinetic_energy_and_motion": "Zr 77%"}], "optical_modes_by_where_symmetry_allows_them": {"Raman and infrared": "2T2"}, "mean_electronic_permittivity": 15.59}, "ground_state": {"method": "r²SCAN", "program": "dft", "energy_above_hull_meV_per_atom": 0, "magnetic_order": "none"}, "notes_on_the_results": {"notes": ["With a least direct gap of only 1.89 eV in r²SCAN, the Raman strengths are rough, and in our test a gap of 1.2 eV gave ZnO the wrong strongest line. They grow fast as a gap narrows, so any error in the gap shows in them, and a laser of 2.33 eV that is near the real gap, or above it, gives other strengths, by resonance.", "Polar modes are given at their transverse frequencies, with only the Raman area that is scattered within about 15 cm⁻¹ of those. Their longitudinal and oblique waves scatter at other frequencies, up to 206 cm⁻¹, and are left out of the lines, the total and the shares."]}, "run_times": {"this_property": ["r²SCAN DFPT Γ-point phonons, permittivity and Born charges with their ground state (3 atoms, 6×6×6 k-mesh, further k-points of its own for the field's response): 18 s on 4 vCPUs (AMD EPYC).", "r²SCAN DFPT Raman tensors and χ⁽²⁾ with their ground state (3 atoms, 5×5×5 k-mesh, 8×8×8 k-mesh for the density and further k-points of its own for the field's response): 17 s on 16 vCPUs (AMD EPYC).", "Together these used 5.7 vCPU-minutes."]}}